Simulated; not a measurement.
{"formula": "BaLa2Ru", "space_group": "Pmmn", "property": "Mössbauer parameters", "of": {"nucleus": "99Ru"}, "method": {"name": "r²SCAN", "program": "dft", "known_error": "In our tests its isomer shifts missed 11 measured ones by 0.06 mm/s on average, of a range of 1.9."}, "notes": ["The parameters are for atoms at rest. Velocities are for the γ ray of 89.4 keV. The coupling is eQVzz, for the excited level's tabulated quadrupole moment Q of +231 mb (Stone, IAEA, INDC(NDS)-0833, 2021).", "The hyperfine field rests on the calculated magnetic order, leaves out its orbital and dipolar parts, which can be as large, and isn't given as a value. In our tests on two oxides, with parallel spins, it was 0.9 and 2.9 times the measured one.", "The isomer shift is against Ru metal, from the density at the nucleus by a straight line that is fitted to the measured shifts of 11 sites. Four of those are complex ions, which we calculated in salts of our own choice. We haven't compared this nucleus's calculated couplings with measured ones."], "caution": "Some of these results are doubtful; see the notes after them.", "values": {"sites": {"Ru": {"isomer_shift_mm_per_s": 0.2, "quadrupole_coupling_mm_per_s": 0.58, "Vzz_1e21_V_per_m2": 7.49, "asymmetry": 0.48, "Vzz_axis": "along a", "contact_hyperfine_field_T": null}}}, "structure": {"origin_choice": 2, "cell": {"a": 4.391, "b": 5.535, "c": 12.764}, "sites": [["Ba", "2a", 0.25, 0.25, 0.1093], ["La", "2a", 0.25, 0.25, 0.4346], ["La", "2a", 0.25, 0.25, 0.7284], ["Ru", "2b", 0.25, 0.75, 0.384]], "relaxed_in": "r²SCAN", "starting_structure": "a calculated one from the Alexandria database"}, "ground_state": {"method": "r²SCAN", "program": "dft", "energy_above_hull_meV_per_atom": 36, "magnetic_order": "ferromagnetic", "kind_of_order_is_decided_in_this_method": false}, "notes_on_the_results": {"notes": ["The run for the nuclei lost most of the crystal's weak moments, so its values aren't those of the magnetic state.", "At Ru the calculation gives a contact hyperfine field of zero.", "By Löwdin's projections, Ru's d orbitals hold 7.57 electrons, and dxy + dx²−y² − (dxz + dyz)/2 − dz² is +0.05, with z along the axis of Vzz. These counts move charge from anions to cations, so they compare only between sites with like neighbours, and to about 0.03 electron. A positive imbalance makes Vzz more positive, but uneven p orbitals, which aren't counted, often outweigh it.", "The remaining notes are on the crystal's structure and ground state.", "The magnetic order is undecided, since a rougher run with opposed spins, which are slight within the atomic spheres, ended near or below parallel spins and wasn't followed up. DFT often gives a metal weak moments that the real one lacks, so this one's may not be real."]}, "run_times": {"this_property": ["r²SCAN single point with electric field gradients, 2 runs (8 atoms, spin-polarised): 4.9 min (648 k-points) and 6.6 min (1,320 k-points) on 16 vCPUs (AMD EPYC).", "r²SCAN single point, 2 runs (8 atoms, 288 k-points, spin-polarised): 3.7 to 7.8 min each on 16 vCPUs (AMD EPYC).", "Together these used 6.1 vCPU-hours."]}}